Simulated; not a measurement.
{"material": "amorphous SiO₂/largely crystalline HfO₂ with an oxide layer of 75% Sr and 25% Y", "family": "dipole layers between amorphous silica and largely crystalline hafnia", "design": {"dopant": "Y", "codopant": "Sr", "share": 75}, "added_cations_1e14_per_cm2": {"Sr": 5.44, "Y": 1.81}, "method": "Learned potentials made this structure. NEP89 quenched the two films, and PET-MAD relaxed them, and then, with every mass set to 25 u, melted the middle of the stack at 5000 K, held it at 3200 K for 4.5 ps, cooled it to 1400 K in 9 ps and then to 100 K, and relaxed it. r²SCAN at 500 eV (PAW, Γ point, dipole correction) then relaxed it for up to 12 steps, towards 0.12 eV/Å. Atoms tagged 0 stayed where the potentials put them, and those tagged 2 moved as one body. The undoped stacks' and crystalline oxides' values were calculated beforehand in the DFT code, with the same PAW files. A threshold shift is the vacuum step of a blank, which is the same stack with a layer of HfO₂, less this stack's.", "check_against_measurements": "This method missed its check: for six elements, differences between mean shifts were 0.32 V off, where 0.25 was allowed and predicting no change gives 0.44. That supports a large change's direction, and not its size. The other quantities are unchecked. Measured with Sr alone, in other stacks: the most negative of five caps of unknown dose (Kirsch et al., Applied Physics Letters, 2008), whose shifts were 0.25 to 0.6 V in size (Sivasubramani et al., VLSI Symposium 2007). Measured with Y alone, in other stacks: −0.14 V for 0.1 nm of its oxide, and −0.22 V for 0.7 nm (Zheng et al., IEEE Transactions on Electron Devices, 2022).", "limits": "There is no silicon channel, gate metal or fixed charge, and the layer was put at the interface by hand. The potentials have no explicit long-range electrostatics. PET-MAD's energies favour large dipoles more than r²SCAN's do, so it probably exaggerates differences between layers. The slab's free faces can set its gap. The melt's height is fixed by an assumed volume for each oxide, which the added thickness mostly repeats.", "note": "This is one small glass. Its step scatters from glass to glass by 0.6 to 1.2 V, depending on the layer, so only the mean of many is a prediction. A state's shares are as the DFT code divides it among the atoms, and another division would give other shares.", "zero_of_the_shifts": "The blank only adds HfO₂ to HfO₂, which should shift nothing, yet its vacuum step lies 0.26 ± 0.05 V from that of the stack with no layer, for an unknown cause. So the zero of these shifts is unsure by about that much, and those from the blank were mostly more negative than the measured ones.", "threshold_shift_of_all_cells_V": {"mean": -1.021, "standard_error": 0.069, "cells": 126, "mean_from_the_stack_with_no_layer": -0.76}, "r2SCAN": {"vacuum_step_hafnia_less_silica_eV": -0.413, "slab_gap_eV": 3.94, "highest_filled_state_shares": {"Si": 0.0, "O": 0.95, "Hf": 0.05, "Sr": 0.0, "Y": 0.0}, "lowest_empty_state_shares": {"Si": 0.04, "O": 0.52, "Hf": 0.01, "Sr": 0.4, "Y": 0.02}, "threshold_shift_V": -1.281, "largest_force_left_eV_per_angstrom": 0.089, "dopants": {"Sr": {"effective_coordination_number": 5.02, "oxygen_bond_angstrom": 2.476, "share_of_its_oxygens_on_Si": 0.76, "share_of_its_oxygens_on_Hf": 0.33}, "Y": {"effective_coordination_number": 5.15, "oxygen_bond_angstrom": 2.249, "share_of_its_oxygens_on_Si": 0.55, "share_of_its_oxygens_on_Hf": 0.55}}, "Si_O_Si_bridges": 40, "oxygens_on_one_Si": 16, "O_O_bonds": 0}, "structure_from_the_learned_potentials": {"cell_angstrom": [10.5, 10.5, 29.0], "elements": "Si O O O O O Si O O O O O Si Si O Si O O O Si O O O Si O Si Si Si O O Si Si O Si Si Si O O O Si Si O Si O O Si O O O O O Si O Si O O O O Si O Si O Si O O O O O O O O O O O O O O O Hf Hf O O O O O Hf Hf Hf Hf O O O O O O O Hf O Hf Hf O Hf O Hf Hf O O O O O Hf O O O O O O Hf O O O Hf O O Hf Hf O Hf O O Hf O Hf Hf O Hf O O O O O O Hf Hf O Sr Y O Sr Sr Sr Sr O Sr O O O O Y O O", "tags": "11011111001111111000010010000111011000100000100000101010101000101110011111122212122121211121221121222221222111211212211212111112221221221112221111111111111111111", "positions_angstrom": [[10.012, 1.014, 11.585], [3.897, 3.614, 17.792], [5.498, 1.942, 7.702], [4.191, 5.917, 12.413], [8.352, 1.178, 11.713], [3.749, 7.948, 9.888], [2.645, 6.886, 9.361], [0.123, 1.814, 12.834], [8.62, 5.064, 6.602], [3.021, 6.167, 7.908], [3.833, 1.67, 12.53], [8.158, 3.65, 10.704], [5.089, 8.678, 10.531], [7.493, 2.58, 11.747], [1.85, 5.115, 13.275], [9.791, 5.011, 16.154], [6.483, 5.593, 11.175], [2.45, 4.68, 5.699], [6.457, 4.384, 7.931], [3.416, 8.642, 6.163], [3.221, 0.674, 7.342], [8.238, 5.835, 9.159], [1.993, 8.897, 6.959], [6.089, 3.212, 6.88], [9.304, 3.029, 18.061], [8.752, 9.887, 7.224], [2.376, 6.126, 6.393], [6.188, 8.374, 7.714], [5.011, 3.895, 5.876], [3.808, 1.72, 9.83], [3.281, 3.488, 16.244], [4.655, 1.306, 11.162], [9.232, 0.253, 5.925], [8.01, 5.286, 10.694], [2.604, 6.168, 12.346], [0.744, 7.982, 7.486], [3.233, 3.182, 7.695], [9.786, 8.64, 7.397], [1.177, 7.631, 9.03], [7.53, 5.58, 7.718], [8.826, 3.444, 6.503], [0.48, 1.343, 7.542], [0.002, 1.269, 5.982], [3.533, 9.895, 5.133], [2.091, 2.437, 16.134], [3.462, 3.5, 6.095], [7.404, 2.807, 6.032], [4.726, 8.61, 7.096], [8.807, 0.345, 8.543], [3.287, 2.171, 5.188], [5.666, 7.953, 11.848], [3.953, 1.818, 8.244], [10.413, 9.98, 11.788], [2.821, 0.724, 5.736], [4.278, 3.025, 14.996], [9.991, 2.781, 5.576], [6.014, 2.163, 11.216], [9.069, 2.975, 8.045], [5.737, 6.391, 12.386], [6.768, 6.92, 7.296], [9.789, 1.638, 8.602], [0.836, 6.633, 6.555], [4.413, 1.571, 14.069], [7.237, 9.408, 7.05], [4.819, 10.2, 10.989], [10.365, 1.701, 10.11], [2.207, 6.051, 10.698], [3.229, 7.18, 5.482], [1.272, 0.677, 5.222], [9.11, 5.958, 11.635], [7.691, 3.227, 13.207], [6.161, 8.61, 9.312], [0.802, 5.563, 19.8], [8.77, 5.276, 20.077], [9.192, 1.844, 20.234], [9.974, 5.353, 23.818], [1.917, 5.359, 23.857], [7.485, 3.611, 22.049], [0.386, 1.978, 16.988], [0.769, 0.103, 23.438], [7.018, 9.117, 16.381], [10.011, 3.602, 21.861], [1.918, 8.852, 23.857], [3.491, 8.95, 20.173], [4.718, 5.365, 23.799], [10.11, 10.457, 19.709], [3.349, 8.858, 22.323], [10.204, 3.698, 19.75], [2.261, 5.146, 18.391], [1.305, 3.321, 18.677], [4.72, 1.864, 23.801], [0.748, 8.644, 19.374], [10.011, 7.105, 21.861], [4.76, 7.11, 21.841], [8.756, 0.06, 18.288], [6.199, 1.948, 19.976], [8.602, 5.36, 22.345], [9.996, 3.506, 15.582], [8.601, 1.861, 22.345], [0.769, 7.105, 23.44], [7.487, 7.112, 22.05], [6.01, 0.113, 23.433], [4.718, 8.862, 23.797], [2.263, 9.09, 18.016], [0.77, 3.604, 23.44], [2.231, 0.105, 22.039], [4.758, 3.608, 21.844], [6.56, 3.748, 18.222], [8.703, 7.26, 18.252], [3.083, 7.122, 18.297], [6.011, 3.612, 23.432], [1.024, 0.472, 18.364], [7.093, 1.798, 16.467], [7.158, 5.362, 23.862], [3.678, 1.866, 20.201], [2.233, 3.608, 22.042], [9.974, 8.861, 23.817], [7.377, 8.908, 18.399], [6.105, 7.066, 18.041], [1.92, 1.854, 23.857], [6.406, 6.198, 13.816], [6.011, 7.112, 23.43], [3.479, 5.198, 20.071], [2.837, 5.054, 16.17], [4.725, 7.17, 19.654], [7.351, 5.566, 18.546], [1.777, 8.545, 16.178], [3.35, 1.857, 22.325], [7.161, 1.864, 23.867], [7.483, 0.114, 22.051], [4.965, 3.542, 19.688], [7.158, 8.864, 23.863], [3.349, 5.36, 22.325], [4.782, 0.159, 19.733], [2.23, 7.108, 22.038], [8.601, 8.863, 22.344], [8.814, 8.857, 20.25], [6.27, 0.203, 18.324], [5.964, 1.201, 14.166], [4.758, 0.111, 21.844], [9.978, 1.854, 23.814], [10.009, 0.101, 21.858], [10.036, 7.128, 19.75], [7.555, 1.876, 18.406], [5.993, 8.798, 19.885], [7.901, 7.316, 15.211], [1.637, 6.599, 15.162], [3.854, 10.261, 17.874], [10.178, 4.161, 13.053], [0.064, 7.772, 11.262], [8.472, 1.226, 14.478], [6.562, 3.904, 15.224], [10.004, 6.051, 14.859], [1.461, 10.395, 14.119], [10.368, 0.638, 15.722], [8.212, 5.258, 16.57], [5.943, 5.444, 20.004], [0.457, 5.588, 17.154], [5.523, 0.161, 16.261], [3.655, 0.425, 14.886], [2.026, 7.59, 12.947]]}, "structure_after_r2SCAN": {"cell_angstrom": [10.5, 10.5, 29.0], "elements": "Si O O O O O Si O O O O O Si Si O Si O O O Si O O O Si O Si Si Si O O Si Si O Si Si Si O O O Si Si O Si O O Si O O O O O Si O Si O O O O Si O Si O Si O O O O O O O O O O O O O O O Hf Hf O O O O O Hf Hf Hf Hf O O O O O O O Hf O Hf Hf O Hf O Hf Hf O O O O O Hf O O O O O O Hf O O O Hf O O Hf Hf O Hf O O Hf O Hf Hf O Hf O O O O O O Hf Hf O Sr Y O Sr Sr Sr Sr O Sr O O O O Y O O", "tags": "11011111001111111000010010000111011000100000100000101010101000101110011111122212122121211121221121222221222111211212211212111112221221221112221111111111111111111", "positions_angstrom": [[9.839, 0.726, 11.424], [3.476, 3.128, 17.562], [5.498, 1.942, 7.702], [4.0, 5.79, 12.217], [8.178, 0.929, 11.419], [3.704, 7.825, 9.927], [2.59, 6.82, 9.353], [-0.126, 1.371, 12.784], [8.62, 5.064, 6.602], [3.021, 6.167, 7.908], [3.539, 1.518, 12.344], [7.991, 3.455, 10.551], [5.052, 8.543, 10.536], [7.363, 2.344, 11.574], [1.713, 4.826, 13.094], [9.51, 4.624, 15.982], [6.305, 5.404, 11.005], [2.45, 4.68, 5.699], [6.457, 4.384, 7.931], [3.416, 8.642, 6.163], [3.221, 0.674, 7.342], [8.229, 5.777, 9.183], [1.993, 8.897, 6.959], [6.089, 3.212, 6.88], [8.89, 2.492, 17.737], [8.752, 9.887, 7.224], [2.376, 6.126, 6.393], [6.188, 8.374, 7.714], [5.011, 3.895, 5.876], [3.696, 1.587, 9.777], [2.845, 2.938, 16.052], [4.51, 1.149, 11.101], [9.232, 0.253, 5.925], [7.861, 5.083, 10.648], [2.406, 5.951, 12.214], [0.744, 7.982, 7.486], [3.233, 3.182, 7.695], [9.786, 8.64, 7.397], [1.161, 7.623, 9.016], [7.53, 5.58, 7.718], [8.826, 3.444, 6.503], [0.48, 1.343, 7.542], [0.002, 1.269, 5.982], [3.533, 9.895, 5.133], [1.792, 1.752, 15.905], [3.462, 3.5, 6.095], [7.404, 2.807, 6.032], [4.726, 8.61, 7.096], [8.807, 0.345, 8.543], [3.287, 2.171, 5.188], [5.634, 7.761, 11.824], [3.953, 1.818, 8.244], [10.174, 9.668, 11.457], [2.821, 0.724, 5.736], [3.924, 2.59, 14.841], [9.991, 2.781, 5.576], [5.842, 2.037, 11.119], [9.069, 2.975, 8.045], [5.567, 6.156, 12.254], [6.768, 6.92, 7.296], [9.789, 1.638, 8.602], [0.836, 6.633, 6.555], [4.084, 1.219, 13.85], [7.237, 9.408, 7.05], [4.749, 10.053, 10.981], [10.338, 1.648, 10.118], [2.04, 5.888, 10.565], [3.229, 7.18, 5.482], [1.272, 0.677, 5.222], [8.901, 5.66, 11.709], [7.606, 2.876, 13.066], [6.134, 8.536, 9.319], [0.371, 4.996, 19.643], [8.311, 4.745, 19.695], [8.701, 1.309, 19.885], [9.478, 4.822, 23.467], [1.421, 4.828, 23.506], [6.99, 3.08, 21.698], [0.01, 1.481, 16.723], [0.273, -0.427, 23.087], [6.61, 8.632, 16.065], [9.516, 3.072, 21.51], [1.423, 8.322, 23.506], [3.005, 8.445, 19.793], [4.223, 4.834, 23.448], [9.65, 9.901, 19.387], [2.854, 8.327, 21.972], [9.746, 3.176, 19.438], [1.797, 4.651, 18.176], [0.864, 2.816, 18.36], [4.225, 1.334, 23.45], [0.28, 8.099, 19.046], [9.515, 6.574, 21.51], [4.264, 6.579, 21.49], [8.328, -0.481, 17.962], [5.763, 1.446, 19.665], [8.107, 4.83, 21.994], [9.904, 3.155, 15.438], [8.106, 1.33, 21.994], [0.274, 6.575, 23.089], [6.992, 6.582, 21.699], [5.514, -0.418, 23.082], [4.223, 8.332, 23.446], [1.853, 8.642, 17.789], [0.275, 3.074, 23.089], [1.735, -0.426, 21.688], [4.263, 3.077, 21.493], [6.147, 3.234, 17.867], [8.219, 6.76, 17.89], [2.64, 6.6, 17.933], [5.516, 3.081, 23.081], [0.609, -0.048, 18.111], [6.765, 1.264, 16.158], [6.663, 4.832, 23.511], [3.221, 1.352, 19.851], [1.738, 3.077, 21.691], [9.479, 8.33, 23.466], [6.923, 8.4, 18.106], [5.627, 6.564, 17.698], [1.425, 1.324, 23.506], [6.165, 5.795, 13.676], [5.516, 6.582, 23.078], [3.054, 4.722, 19.78], [2.225, 4.44, 15.969], [4.269, 6.651, 19.306], [6.888, 5.068, 18.195], [1.391, 8.188, 15.919], [2.855, 1.327, 21.974], [6.666, 1.333, 23.516], [6.988, -0.416, 21.7], [4.55, 3.032, 19.379], [6.663, 8.333, 23.512], [2.854, 4.829, 21.974], [4.342, -0.327, 19.396], [1.735, 6.577, 21.687], [8.106, 8.333, 21.992], [8.346, 8.296, 19.896], [5.855, -0.295, 18.022], [5.644, 0.895, 13.855], [4.262, -0.42, 21.493], [9.483, 1.324, 23.462], [9.514, -0.43, 21.507], [9.599, 6.56, 19.369], [7.154, 1.357, 18.112], [5.52, 8.285, 19.568], [7.712, 6.918, 14.992], [1.397, 6.236, 15.007], [3.448, 9.793, 17.539], [10.076, 3.748, 12.961], [-0.186, 7.427, 11.084], [8.093, 0.67, 14.176], [6.247, 3.433, 14.981], [9.811, 5.657, 14.705], [1.16, 9.926, 13.964], [9.943, 0.152, 15.468], [7.892, 4.762, 16.254], [5.513, 4.941, 19.665], [-0.031, 5.296, 17.139], [5.158, -0.323, 15.953], [3.385, -0.045, 14.52], [1.761, 7.326, 12.837]]}, "run_times": ["melt and quench of 2 cells with the learned potential PET-MAD, 64 runs (161 atoms): 2,506 to 7,075 s each on 4 vCPUs (AMD EPYC, Intel Xeon).", "r²SCAN relaxation, 128 runs (161 atoms): 135 to 1,122 s each on 16 vCPUs (AMD EPYC, Intel Xeon).", "HSE06 single point, 4 runs (161 atoms): 545 to 1,214 s each on 16 vCPUs (AMD EPYC, Intel Xeon)."]}